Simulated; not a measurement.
{"formula": "SrCo3P2", "space_group": "C2/m", "property": "orbital make-up of the electronic states", "method": {"name": "r²SCAN, with Löwdin's projections of the states", "program": "our DFT code", "known_error": "In our tests on 61 crystals, our DFT code and VASP agreed within 0.05 eV on a centre and 1 point on a share nine times in ten, but another choice of orbitals often changes a share by 10 to 60% of itself, and typically moves a centre by 0.1 eV, or by 0.3 for an early metal's d and 0.7 for a metal's p."}, "notes": ["Our DFT code projects the states on free atoms' orbitals, made orthogonal by Löwdin's method, and our own script averages over energy, so counts and shares are approximate.", "A shell's centre is the mean energy of the middle 80% of its filled states, over all its element's atoms, and its marks are the means around their 10% and 90% points. Its count includes its share of the bonds, so a formally empty shell has one too.", "Energies are from the Fermi level, and states are counted down to −12 eV, or −17 for P 3p. A shell may have gaps between its marks, so its centre is a mean and needn't be a level. Weight in a distant band can pull a mark far out, and the centre too.", "Densities of states are of both spins, and are converged to about 5%, except beside narrow peaks and in dips. Those at the Fermi level are averaged over about 0.1 eV, so beside a steep edge they take in its tail.", "The rest of the states lies in shells that aren't named, such as most elements' outer s, or in no orbital, as between the atoms. Most metals' empty p shells aren't projected on, so their neighbours' counts and shares take in part of that weight.", "The empty d shell of Sr is projected on for the shares, and not for the counts.", "The d shell of Sr is wide enough to take in part of the neighbours' states, so its weight at the Fermi level can be too high.", "The remaining notes are on the crystal's structure and ground state.", "r²SCAN puts the magnetic metals Cr, Fe and Co too low in energy beside many of their compounds, so one that has been made can seem unstable, most of all where that element is among its competing phases.", "r²SCAN can give a metal moments that are too large, or that the real one lacks, and can choose the wrong order."], "values": {"filled_shells": {"Co 3d": {"electrons_per_atom": 8.0, "centre_eV": -2.16, "lower_mark_eV": -4.7, "upper_mark_eV": -0.6}, "P 3p": {"electrons_per_atom": 4.0, "centre_eV": -4.54, "lower_mark_eV": -6.4, "upper_mark_eV": -1.6}}, "states_at_the_fermi_level_per_eV_per_atom": 0.36, "mean_states_per_eV_per_atom_in_ranges_from_the_fermi_level": {"−1.5 to 0 eV": 1.12, "−0.3 to 0 eV": 0.51, "0 to 0.3 eV": 0.43, "0 to 1.5 eV": 0.6}, "shares_at_the_fermi_level_percent": {"Co 3d": 63, "P 3p": 18, "Sr 4d": 9, "the rest": 10}, "states_at_the_fermi_level_per_eV_per_atom_of_its_element": {"Sr 4d": 0.2, "Co 3d": 0.45, "P 3p": 0.2}}, "structure": {"cell": {"a": 14.474, "b": 3.725, "c": 7.308, "beta": 113.93}, "sites": [["Sr", "4i", 0.1459, 0, 0.0585], ["Co", "4i", 0.043, 0, 0.3886], ["Co", "4i", 0.3151, 0, 0.5552], ["Co", "4i", 0.4129, 0, 0.3569], ["P", "4i", 0.1875, 0, 0.647], ["P", "4i", 0.474, 0, 0.7738]], "relaxed_in": "r²SCAN", "starting_structure": "a calculated one from the Alexandria database"}, "ground_state": {"method": "r²SCAN", "program": "our DFT code", "energy_above_hull_meV_per_atom": 100, "magnetic_order": "ferromagnetic"}, "notes_on_the_results": {"notes": ["Within 1.5 eV of the Fermi level the density of states, per eV and atom and averaged over about 0.1 eV, is highest (1.52) at −1.05 eV. It stays above half of that from −2.88 to −0.33 eV, which reaches beyond those 1.5 eV. Within 1.5 eV of the Fermi level it is lowest (0.36) at the Fermi level."]}, "run_times": {"this_property": ["Our DFT code, r²SCAN single point with density of states, 2 runs (12 atoms, 600 k-points, 3,240-point k-mesh for the density of states, spin-polarised): 3.8 to 4.0 min each on 16 vCPUs (Intel Xeon).", "Of these, the runs added for the analysis of the shells (methods run: r²SCAN) used 64 vCPU-minutes.", "Of these, the runs added for the analysis of the Fermi level (methods run: r²SCAN) used 61 vCPU-minutes.", "A calculation may also rest on runs that weren't added for it."]}}